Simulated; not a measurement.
{"material": "AlN with Mg on 12.5% of the cation sites and Zr on 12.5% of the cation sites, with the dopants in quasi-random arrangement 4, stress-free", "series": ["AlN with 6 Mg on cation sites and 6 Zr on cation sites, in a cell of 48 formula units, stress-free: the dopants' arrangement changes", "AlN with n Mg on cation sites and n Zr on cation sites, in a cell of 48 formula units, with the dopants in quasi-random arrangement 4, stress-free: the number n changes"], "method": "Plane-wave PAW DFT in our DFT code, with static nuclei, in a neutral periodic cell of 48 formula units, Al36Mg6Zr6N48. Structures were searched with the learned potential PET-MAD, which also proposed the steps, and relaxed on r²SCAN+rVV10's forces at the k-point (¼, ¼, ¼). Values in r²SCAN, PBEsol and LDA are each relaxed again in that functional, on its own lattice, and HSE06's are single points on the r²SCAN+rVV10 structures. Energies, gaps and charges are taken on four k-points that include Γ, after a search for lower electronic states, which also tries spin in the main method, and in the others if the gap is narrow. A gap is between the last filled and the first empty level there, a defect's included. The smooth cutoff is centred at 570 eV, or 510 eV in HSE06. The cell's size and c/a are free, and it keeps its hexagonal shape. The cations are in one fixed quasi-random arrangement. Coordinations are Hoppe's effective ones, with their weighted bond lengths. The dopants' and vacancies' sites aren't searched again in the reversed state, so it can differ in energy. Uniform reversal is a climbing elastic band on which the columns of atoms along c are held in step. The atoms are otherwise free. A barrier is its top over the starting state. That top wasn't tested for a second unstable direction, so a lower way may lie beside it. The polarisation is half the charge that a reversal moves along c, by Berry phases. Those phases, and the images' and the reversed state's energies, are at (¼, ¼, ¼). The steepest slope is the field along c at which the band's own path would run downhill throughout. Nothing is relaxed in a field, so it only estimates the intrinsic coercive field. Real films switch by nuclei and moving walls, at lower fields. The free path holds no atoms, and its barrier depends on the cell's size. It was searched with PET-MAD, on which its way between the saddles rests. The other methods have only the saddle that is highest in the main one.", "known_errors": ["The checks against measurements give mean differences, for r²SCAN+rVV10 unless another method is named. Our marks were set beforehand. A value's is in brackets, and changes between compositions or stresses have to be within 50% of their size, with 80% going the right way.", "The polarisation, against the remanent one of AlScN, AlBN, AlYN, AlGdN, GaScN and ZnMgO films: 7% off on 15 values (mark 10%); the changes are 37% off; 6 of 6 go the right way. This met our marks.", "The steepest slope of a uniform reversal's energy against its polarisation, in stress-free cells, against alloy films' coercive fields: 4.0 times as large on 9 values (mark 50%). This missed our marks. In clamped AlScN it's 6 times. Films switch by nuclei and moving walls.", "That slope's relative changes, against those of coercive fields: the changes are 39% off; 12 of 14 go the right way. This met our marks.", "Barriers have no measured values. Other dopants weren't checked, nor the effects of vacancies.", "VASP's r²SCAN+rVV10 differs by 1% on 6 barriers (of 228 meV per formula unit on average).", "In undoped crystals, on 24 barriers (of 409 meV per formula unit on average), the differences from the RPA are 3% for r²SCAN+rVV10, 4% for r²SCAN, 8% for PBEsol, 4% for LDA and 2% for HSE06.", "The free path is searched twice, the second time harder, and the lower sound one is kept. ", "Our DFT code warns that the Berry phases' mesh is coarse, but 2×2×4 k-points changed 7 polarisations by 0.2% at most.", "Another quasi-random arrangement of the dopants changed 12 uniform barriers by 4% on average, and 19 meV per formula unit at most."], "starting_state": {"r²SCAN+rVV10": {"a_A": 3.203, "c_A": 5.035, "c_over_a": 1.572, "mean_u": 0.3868, "least_and_most_buckling_of_a_column_A": [0.39, 0.65], "volume_per_cation_site_A3": 22.37, "by_element": {"Al": {"coordination": 4.0, "bond_A": 1.899, "bader_charge_e": 2.5}, "Mg": {"coordination": 4.0, "bond_A": 2.058, "bader_charge_e": 1.69}, "Zr": {"coordination": 3.9, "bond_A": 2.059, "bader_charge_e": 2.29}, "N": {"coordination": 3.8, "bond_A": 1.928, "bader_charge_e": -2.37}}}, "gap_eV": {"r²SCAN+rVV10": 2.59, "HSE06": 3.41}}, "uniform_reversal": {"by the layered hexagonal structure": {"motion": "Each buckled layer flattens, and buckles the other way.", "barrier_meV_per_formula_unit": {"r²SCAN+rVV10": 144.0, "r²SCAN": 152.9, "PBEsol": 111.3, "LDA": 108.3, "HSE06": 139.7}, "polarisation_uC_per_cm2": {"r²SCAN+rVV10": 121.0, "r²SCAN": 121.1, "PBEsol": 119.9, "LDA": 121.3}, "steepest_slope_as_a_field_there_and_back_MV_per_cm": {"r²SCAN+rVV10": [19.2, 20.5], "r²SCAN": [20.4, 21.5], "PBEsol": [15.6, 16.6], "LDA": [15.6, 16.7]}, "reversed_state's_energy_meV_per_formula_unit": {"r²SCAN+rVV10": -0.6, "r²SCAN": -0.7, "PBEsol": -0.2, "LDA": -0.4}, "r²SCAN+rVV10": {"anions'_mean_travel_against_the_cations_A": 1.138, "effective_charge_of_an_anion_over_that_travel_e": -2.97, "images": {"charge_switched_uC_per_cm2": [0.0, 8.1, 20.3, 38.3, 63.3, 95.9, 122.7, 152.1, 183.1, 206.4, 222.7, 234.0, 242.0], "energy_meV_per_formula_unit": [0.0, 10.4, 41.6, 86.7, 126.4, 140.5, 139.6, 143.8, 127.2, 85.3, 40.9, 10.4, -0.6], "largest_force_left_eV_per_A": 0.06}}, "top": {"r²SCAN+rVV10": {"a_A": 3.363, "c_A": 4.349, "c_over_a": 1.293, "mean_u": 0.5267, "least_and_most_buckling_of_a_column_A": [-0.13, -0.07], "volume_per_cation_site_A3": 21.3, "by_element": {"Al": {"coordination": 4.2, "bond_A": 1.941, "bader_charge_e": 2.51}, "Mg": {"coordination": 4.5, "bond_A": 2.083, "bader_charge_e": 1.7}, "Zr": {"coordination": 4.7, "bond_A": 2.094, "bader_charge_e": 2.31}, "N": {"coordination": 4.2, "bond_A": 1.972, "bader_charge_e": -2.39}}}, "gap_eV": {"r²SCAN+rVV10": 1.33, "HSE06": 2.05}}}}, "lowest_free_path_found": {"search": "PET-MAD relaxed 10 paths, towards 1 reversed state. The one that was kept, by its r²SCAN+rVV10 top, began as the route by the layered hexagonal structure, taken by single columns. It has 19 high summits in PET-MAD, of which r²SCAN+rVV10 refined 1.", "barrier_meV_per_formula_unit": {"r²SCAN+rVV10": 68.3, "r²SCAN": 65.2, "PBEsol": 66.1, "LDA": 68.9, "HSE06": 64.4}, "r²SCAN+rVV10": {"barrier_eV_per_cell": 3.28, "barrier_over_the_lowest_uniform_one": 0.47, "columns_at_the_top": {"under a fifth of the way": 16, "on their way": 1, "over four fifths of the way": 7}}, "top": {"r²SCAN+rVV10": {"a_A": 3.215, "c_A": 5.079, "c_over_a": 1.58, "mean_u": 0.4568, "least_and_most_buckling_of_a_column_A": [-0.65, 0.68], "volume_per_cation_site_A3": 22.73, "by_element": {"Al": {"coordination": 3.9, "bond_A": 1.892, "bader_charge_e": 2.5}, "Mg": {"coordination": 3.9, "bond_A": 2.064, "bader_charge_e": 1.7}, "Zr": {"coordination": 4.0, "bond_A": 2.068, "bader_charge_e": 2.31}, "N": {"coordination": 3.8, "bond_A": 1.923, "bader_charge_e": -2.37}}}, "gap_eV": {"r²SCAN+rVV10": 2.23, "HSE06": 3.02}}}, "changes": {"from": "AlN with Mg on 12.5% of the cation sites and Zr on 12.5% of the cation sites, stress-free", "the barrier to uniform reversal by the layered hexagonal structure, in meV per formula unit": {"r²SCAN+rVV10": 22.8, "r²SCAN": 22.9, "PBEsol": 19.7, "LDA": 20.4, "HSE06": 22.1, "methods_agree_on_the_sign": "yes"}, "the barrier on the lowest free path found, in meV per formula unit": {"r²SCAN+rVV10": 2.5, "r²SCAN": 2.5, "PBEsol": 3.0, "LDA": 2.8, "HSE06": 1.9, "methods_agree_on_the_sign": "too close to tell"}, "the polarisation that reverses by the layered hexagonal structure, in μC/cm²": {"r²SCAN+rVV10": 3.4, "r²SCAN": 3.2, "PBEsol": 3.8, "LDA": 4.2, "methods_agree_on_the_sign": "yes"}}, "r²SCAN+rVV10_structure_at_the_top_by_the_layered_hexagonal_structure": {"cell_A": [[10.088, 0.0, 0.0], [0.0, 11.649, 0.0], [0.0, 0.0, 8.699]], "fractional_positions": {"Al": "0.0011 0.0025 0.9512; 0.1598 0.2520 0.9636; 0.0093 0.1675 0.2208; 0.1621 0.4158 0.2292; 0.0045 0.0009 0.4762; 0.0055 0.1683 0.7078; 0.1637 0.4186 0.6998; 0.0002 0.4976 0.9646; 0.1613 0.7511 0.9622; 0.0068 0.6613 0.2144; 0.1650 0.9136 0.2276; 0.0015 0.5018 0.4645; 0.1640 0.7475 0.4670; 0.0054 0.6635 0.7146; 0.1661 0.9130 0.7029; 0.3221 0.1695 0.2252; 0.4983 0.4228 0.2227; 0.3297 0.9982 0.4605; 0.4857 0.2576 0.4639; 0.3262 0.1686 0.7045; 0.4970 0.4253 0.7053; 0.5055 0.7483 0.9764; 0.3290 0.6722 0.2240; 0.3279 0.5044 0.4609; 0.5010 0.7433 0.4527; 0.3328 0.6716 0.7057; 0.4924 0.9050 0.7183; 0.6723 0.9943 0.9578; 0.8506 0.2538 0.9645; 0.8381 0.4205 0.2131; 0.8464 0.2572 0.4651; 0.8377 0.4237 0.7149; 0.8362 0.7412 0.9517; 0.8363 0.7394 0.4761; 0.6626 0.6642 0.7187; 0.8433 0.9080 0.7147", "Mg": "0.1647 0.2523 0.4677; 0.4851 0.2570 0.9669; 0.4948 0.9101 0.2145; 0.6715 0.4979 0.9660; 0.6689 0.6561 0.2112; 0.6696 0.4985 0.4662", "Zr": "0.3279 0.9989 0.9724; 0.3261 0.5061 0.9708; 0.6669 0.1795 0.2118; 0.6630 0.9929 0.4751; 0.6661 0.1785 0.7229; 0.8458 0.9080 0.2121", "N": "0.0125 0.0054 0.2347; 0.1643 0.2526 0.2256; 0.9908 0.1593 0.4812; 0.1653 0.4276 0.4749; 0.0033 0.9994 0.7220; 0.1653 0.2525 0.7304; 0.0020 0.1615 0.9769; 0.1548 0.4106 0.9834; 0.0020 0.5014 0.2276; 0.1631 0.7512 0.2335; 0.0030 0.6643 0.4822; 0.1655 0.9147 0.4774; 0.0042 0.5022 0.7301; 0.1667 0.7518 0.7242; 0.0034 0.6638 0.9752; 0.1495 0.9110 0.9819; 0.3219 0.0032 0.2330; 0.4828 0.2556 0.2342; 0.3398 0.1585 0.4789; 0.4825 0.4162 0.4757; 0.3289 0.9982 0.7232; 0.4853 0.2585 0.7223; 0.3170 0.1691 0.9808; 0.4938 0.4228 0.9834; 0.3259 0.5057 0.2329; 0.4928 0.7413 0.2253; 0.3311 0.6695 0.4759; 0.4862 0.9080 0.4878; 0.3275 0.5065 0.7210; 0.4946 0.7464 0.7340; 0.3290 0.6859 0.9819; 0.5125 0.9158 0.9690; 0.6690 0.0009 0.2286; 0.8510 0.2549 0.2288; 0.6668 0.1777 0.4772; 0.8505 0.4130 0.4828; 0.6697 0.9917 0.7260; 0.8474 0.2566 0.7295; 0.6809 0.1609 0.9742; 0.8478 0.4106 0.9761; 0.6696 0.4806 0.2292; 0.8484 0.7388 0.2325; 0.6669 0.6794 0.4923; 0.8460 0.9081 0.4844; 0.6666 0.4957 0.7234; 0.8423 0.7471 0.7252; 0.6712 0.6763 0.9638; 0.8388 0.9151 0.9665"}}, "run_times": ["one route's r²SCAN+rVV10 relaxations and elastic bands in our DFT code, with starts and steps from PET-MAD (96 atoms): 566 s on 8 vCPUs (AMD EPYC 9755).", "a search for paths with PET-MAD, and its r²SCAN+rVV10 saddles in our DFT code, 2 runs (96 atoms): 2,543 to 4,161 s each on 16 vCPUs (AMD EPYC 9755, Intel Xeon 6975P-C).", "r²SCAN+rVV10 single points in our DFT code, with a search for lower electronic states and Bader charges (96 atoms): 554 s on 8 vCPUs (AMD EPYC 9755).", "the phases, bands and saddle relaxed again in r²SCAN, in our DFT code, with steps from PET-MAD (96 atoms): 419 s on 8 vCPUs (AMD EPYC 9755).", "r²SCAN single points in our DFT code, with a search for lower electronic states (96 atoms): 244 s on 8 vCPUs (AMD EPYC 9755).", "the phases, bands and saddle relaxed again in PBEsol, in our DFT code, with steps from PET-MAD (96 atoms): 420 s on 8 vCPUs (AMD EPYC 9755).", "PBEsol single points in our DFT code, with a search for lower electronic states (96 atoms): 97 s on 8 vCPUs (AMD EPYC 9755).", "the phases, bands and saddle relaxed again in LDA, in our DFT code, with steps from PET-MAD (96 atoms): 483 s on 8 vCPUs (Intel Xeon Platinum 8488C).", "LDA single points in our DFT code, with a search for lower electronic states (96 atoms): 78 s on 8 vCPUs (AMD EPYC 9755).", "HSE06 single points in our DFT code, with a search for lower electronic states (96 atoms): 73 s on one H100.", "r²SCAN+rVV10 single points in our DFT code, with a search for lower electronic states and Berry phases (96 atoms): 388 s on 8 vCPUs (AMD EPYC 9755).", "r²SCAN single points in our DFT code, with a search for lower electronic states and Berry phases (96 atoms): 364 s on 8 vCPUs (AMD EPYC 9755).", "PBEsol single points in our DFT code, with a search for lower electronic states and Berry phases (96 atoms): 80 s on 8 vCPUs (AMD EPYC 9755).", "LDA single points in our DFT code, with a search for lower electronic states and Berry phases (96 atoms): 97 s on 8 vCPUs (AMD EPYC 9755)."]}